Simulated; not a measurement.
{"formula": "CrTiV2O6", "space_group": "R3", "property": "relaxed structure and formation energy", "method": {"name": "r²SCAN+U (U = 1 eV on Cr, 1.4 eV on Ti and 1 eV on V)", "program": "dft", "known_error": "On oxides and halides with a U in our tests, it missed measured formation enthalpies by 0.03 eV per atom and volumes by 1% on average. Its competing phases and elements may have used any of our builds. Put on one zero, their energies agreed within 0.13 meV per atom in nine of ten, but about one magnetic run in fifty ended in another state."}, "notes": ["The hull is built from a list of measured and predicted phases of these elements, in the same method. Most of those were relaxed by a learned potential and then loosely by DFT, which in a few left the potential's cell as it was.", "The energies of the metals with a U, and of O₂, F₂ and Cl₂, each have a shift that is fitted to measured formation enthalpies.", "A label such as V1 counts that element's sites, in the structure's order.", "The formation energy is relative to Cr's fitted energy, Ti's fitted energy, V's fitted energy and O₂'s fitted energy.", "Its gap is called direct or indirect in the zone of the magnetic cell, which is twice as large as the crystal's primitive cell and folds its bands.", "In our tests on oxides, the gap in r²SCAN with a U missed measured ones by 0.5 eV on average, and was about as often too wide as too narrow.", "r²SCAN+U can choose the wrong magnetic order, or give one to a crystal that really has none."], "caution": "Some of these results are doubtful; see the notes after them.", "structure": {"cell": {"a": 5.036, "c": 13.861}, "sites": [["Cr", "3a", 0, 0, 0], ["Ti", "3a", 0, 0, 0.4971], ["V", "3a", 0, 0, 0.1991], ["V", "3a", 0, 0, 0.6944], ["O", "9b", 0.0094, 0.6924, 0.5951], ["O", "9b", 0.0195, 0.3731, 0.7651]], "relaxed_in": "r²SCAN+U (U = 1 eV on Cr, 1.4 eV on Ti and 1 eV on V)", "before_relaxation": {"source": "a calculated one from the Alexandria database", "space_group": "P1", "cell": {"a": 5.099, "b": 5.167, "c": 5.557, "alpha": 117.56, "beta": 90.26, "gamma": 118.78}, "sites": [["Cr", "1a", 0, 0, 0], ["Ti", "1a", 0.4948, 0.9929, 0.501], ["V", "1a", 0.2962, 0.59, 0.8943], ["V", "1a", 0.7902, 0.579, 0.385], ["O", "1a", 0.0949, 0.7791, 0.1838], ["O", "1a", 0.2046, 0.7907, 0.6803], ["O", "1a", 0.4185, 0.5161, 0.195], ["O", "1a", 0.5562, 0.436, 0.6603], ["O", "1a", 0.6908, 0.0934, 0.1937], ["O", "1a", 0.8813, 0.0899, 0.6863]]}}, "values": {"formation_energy_eV_per_atom": -2.661, "energy_above_hull_meV_per_atom": 14, "band_gap_eV": 0.75, "gap_is_direct": false, "least_direct_gap_eV": 0.77, "density_g_per_cm3": 4.87, "volume_Å3_per_atom": 10.15, "magnetic_order": "antiferromagnetic", "kind_of_order_is_decided_in_this_method": true, "net_moment_μB_per_formula_unit": 0.0, "dimensions_of_bonding": 3, "is_polar": true, "nearest_neighbours_Å": {"Ti–O": 1.91, "Cr–O": 1.97, "V–O": 1.97}, "neighbours": {"Cr": "6 O (3 at 1.97 and 3 at 2.05 Å) [CrO₆ octahedron, angles 81 to 97°]", "Ti": "6 O (3 at 1.91 and 3 at 2.08 Å) [TiO₆ octahedron, angles 82 to 99°]", "V1": "6 O (3 at 1.97 and 3 at 2.07 Å) [VO₆ octahedron, angles 80 to 102°]", "V2": "6 O (3 at 2.08 and 3 at 2.09 Å) [VO₆ octahedron, angles 81 to 100°]", "O1": "1 Cr at 1.97 Å, 2 V at 1.97 and 2.09 Å and 1 Ti at 2.08 Å", "O2": "1 Ti at 1.91 Å, 1 Cr at 2.05 Å and 2 V at 2.07 and 2.08 Å"}, "shortest_distances_of_other_pairs_Å": {"Ti–V": 2.74, "Cr–V": 2.76, "V–V": 3.67, "Cr–Ti": 3.69}, "lowest_mixture_of_other_formulas": [{"formula": "TiVO3", "space_group": "R-3", "share_of_atoms": 0.5, "formation_energy_eV_per_atom": -2.905, "structure_is_from": "the Materials Project"}, {"formula": "Cr2O3", "space_group": "R-3c", "share_of_atoms": 0.25, "formation_energy_eV_per_atom": -2.375, "structure_is_from": "the Materials Project"}, {"formula": "V2O3", "space_group": "C2/c", "share_of_atoms": 0.25, "formation_energy_eV_per_atom": -2.517, "structure_is_from": "the Materials Project"}], "energy_above_that_mixture_meV_per_atom": 14}, "notes_on_the_results": {"notes": ["DFT reaches this structure both by itself and after a learned potential has taken the relaxation's first steps. No distortion of lower symmetry was looked for, except any that an order of spins or orbitals brings, so the crystal may be unstable against one.", "The crystal's relaxation began in space group P1 with 10 atoms in the primitive cell, and ended within 0.03 Å of the higher symmetry of space group R3.", "Through its 6 O, Cr shares a face with 1 V, edges with 3 V, and corners with 6 Ti and 3 V. Through its 6 O, Ti shares a face with 1 V, edges with 3 V, and corners with 6 Cr and 3 V. Through its 6 O, V1 shares a face with 1 Cr, edges with 3 Ti, and corners with 3 Cr and 6 V (V–O–V 130°). Through its 6 O, V2 shares a face with 1 Ti, edges with 3 Cr, and corners with 3 Ti and 6 V (V–O–V 130°).", "Another structure of this formula, one from our own calculations in space group R3 too but with its atoms arranged differently, lies 12 meV per atom below the crystal. That structure has a formation energy of −2.673 eV per atom and 10.1 Å³ per atom, and is listed with 10 atoms in its primitive cell. On its own mesh of k-points, that structure's gap is 0.6 eV in r²SCAN+U (a full calculation may find another magnetic order, and a gap that differs by about 1 eV).", "Occupations of the d shells' natural orbitals, out of 1 for each spin, with U = 1 eV on Cr and 1.4 eV on Ti and 1 eV on V: Cr, majority 0.98 × 2, 0.97, 0.31 × 2 and minority 0.23 × 2, 0.12, 0.10 × 2; Ti, majority 0.29 × 2, 0.20, 0.17 × 2 and minority 0.28 × 2, 0.23, 0.15 × 2; V2, majority 0.92 × 2, 0.82, 0.18 × 2 and minority 0.16 × 2, 0.06, 0.05 × 2; V1, majority 0.96 × 2, 0.25 × 2, 0.20 and minority 0.21 × 2, 0.10, 0.08 × 2.", "The electrons with a U may settle in several states, and this is the lowest that a search found in this cell."]}, "run_times": {"relaxation_and_ground_state": ["The learned potential PET-OMat, first guess at the structure, which DFT may not use (10 atoms): 10 s on 4 vCPUs (AMD EPYC).", "r²SCAN+U single point, 15 runs: from 8 s (20 atoms, 32 k-points, spin-polarised, light settings) to 39 s (10 atoms, 6×6×6 k-mesh, spin-polarised, light settings) on 4 vCPUs (AMD EPYC), summing to 7.5 min.", "r²SCAN+U single point, 16 runs (spin-polarised): from 18 s (20 atoms, 108 k-points, light settings) to 58 s (20 atoms, 242 k-points) on 16 vCPUs (AMD EPYC), summing to 8.0 min.", "r²SCAN+U search for the lowest filling of the orbitals, 3 runs (spin-polarised, light settings): from 18 s (20 atoms, 16 k-points) to 99 s (10 atoms, 3×3×3 k-mesh) on 4 vCPUs (AMD EPYC), summing to 3.5 min.", "r²SCAN+U relaxation, 4 runs (spin-polarised): from 31 s (10 atoms, 150 k-points, 8 steps) to 86 s (20 atoms, 108 k-points, 9 steps) on 16 vCPUs (AMD EPYC), summing to 3.9 min.", "r²SCAN+U single point with band energies, 2 runs (20 atoms, 242 k-points, spin-polarised): 25 s (bands at 57 k-points) and 41 s (bands at 119 k-points) on 16 vCPUs (AMD EPYC).", "Together these used 4.2 vCPU-hours."]}}